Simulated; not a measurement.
{"formula": "InAsS", "space_group": "P2_1/m", "property": "lattice thermal conductivity", "of": {"temperature_K": 600}, "method": {"name": "the phonons' Boltzmann equation with three-phonon, four-phonon and isotope scattering but none by electrons, and wave-like tunnelling between branches, on forces from r²SCAN+rVV10", "program": "The DFT code, phono3py 4.13 and FourPhonon 1.3, with our own scripts for the force constants", "known_error": "In our tests near 300 K, some in PBEsol, crystals that were too anharmonic for this method or had imaginary modes came out at 0.3 to 4 times the measured value."}, "notes": ["The crystal is taken as perfectly ordered, and any mixing of its elements on one kind of site, as in a solid solution, would usually lower the conductivity, and greatly if their masses differ widely.", "The supercells' electrons are smeared by 0.2 eV, which weakens any anomaly that comes from the Fermi surface.", "Wavevectors q are in the reciprocal axes of the conventional cell."], "caution": "Some of these results are doubtful; see the notes after them.", "structure": {"cell": {"a": 3.993, "b": 3.859, "c": 8.482, "beta": 94.36}, "sites": [["In", "2e", 0.2771, 0.25, 0.1715], ["As", "2e", 0.2983, 0.25, 0.485], ["S", "2e", 0.2272, 0.25, 0.8705]], "relaxed_in": "r²SCAN+rVV10", "starting_structure": "a calculated one from the Alexandria database"}, "values": {"conductivity_W_per_m_K": null}, "ground_state": {"method": "r²SCAN+rVV10", "program": "dft", "energy_above_hull_meV_per_atom": 47, "magnetic_order": "none"}, "notes_on_the_results": {"notes": ["The conductivity isn't settled, since at 600 K the calculated widths of its phonons are on average 18.6% of their frequencies, counting none as over 100%, and we trust this perturbation theory only up to 8%. Without four-phonon scattering, whose calculated rates are unsure once they are so high, the mean width would be 12.0%. The fitted force constants give no imaginary phonon.", "The solution itself came to 0.74 W/(m K), as a mean over directions. That and the figures below may be far off, and count as no values. In our tests, crystals that were too anharmonic mostly came out at 0.4 to 0.9 times their measured conductivities, but CuI at 4 times. The force constants were fitted to the forces in 244 randomly displaced supercells, without the long-range forces of Born charges, which need a gap.", "By direction, the solution came to 0.75 W/(m K) along a, 0.93 along b and 0.53 along c, and its principal values are 0.52, 0.77 and 0.93. The lowest lies 12° from c.", "In r²SCAN+rVV10 the crystal has no gap, or one of under 0.1 eV. Heat that electrons carry, which is most of a good metal's, is left out, and so is their scattering of phonons. In our test, InAs, InSb and black phosphorus, whose calculated gaps are under 0.1 eV, came within 13% of their measured conductivities. Cu, TiC and θ-TaN came within 15% of the lattice's part in published calculations that have that scattering, but W was 4 times as high. Al was about 2 to 3.5 times as high as published even without it. TiN, HfN, TaC and NbC, which were checked for their high values, were 4 to 9 times as high as published lattice parts.", "The heat capacity is 1.88 MJ/(m³ K). In displacements as large as classical thermal motion's, the cubic forces are 26% of the harmonic ones. The strongest bonds set that figure, which says little of a loosely held atom. Over all the modes, most of which carry little heat, the phonons' widths are on average 18.6% of their frequencies, and would be 12.0% without four-phonon scattering. Four-phonon collisions make 41% of the scattering of those that carry the heat.", "Half of the heat is carried by phonons below 76 cm⁻¹, and nine tenths below 190, in a spectrum that reaches 294. Half is carried by free paths of over 1.6 nm, in modes that hold 6.0% of the heat capacity. Half is carried by phonons that are faster than 2.0 km/s, and half by those that live longer than 0.81 ps. These medians follow whichever modes still carry the heat, so more scattering can raise them.", "By frequency, in steps of 25 cm⁻¹ from zero, the shares of the heat are 12, 15, 22, 23, 10, 2, 3, 5 and 5%, with 3% above 225. By branch, counted from the lowest at each wavevector, the first 6 carry 14, 9, 12, 10, 14 and 8%, and the other 12 together 34%.", "These are the 8 modes with the largest shares of the heat on this mesh of 2,023 wavevectors, each with its number of equivalent wavevectors, its frequency, speed and lifetime, and their joint share: branch 1 at q = (1/17, 0, 0), ×2, 10 cm⁻¹, 2.1 km/s, 34 ps, 1.6%; branch 1 at q = (1/17, 1/17, 0), ×4, 15 cm⁻¹, 2.1 km/s, 18 ps, 1.6%; branch 2 at q = (0, 0, 1/7), ×2, 12 cm⁻¹, 2.3 km/s, 17 ps, 1.1%; branch 3 at q = (1/17, 0, 0), ×2, 19 cm⁻¹, 4.0 km/s, 4.6 ps, 0.8%; branch 7 at q = (1/17, 1/17, 2/7), ×4, 63 cm⁻¹, 4.0 km/s, 2.8 ps, 0.7%; branch 1 at q = (2/17, 1/17, 0), ×4, 24 cm⁻¹, 2.1 km/s, 8.4 ps, 0.6%; branch 2 at q = (1/17, 1/17, 0), ×4, 16 cm⁻¹, 2.2 km/s, 5.8 ps, 0.6%; branch 2 at q = (0, 1/17, 1/7), ×4, 20 cm⁻¹, 2.7 km/s, 3.2 ps, 0.5%. The modes nearest Γ also stand for the longer waves that the mesh misses, so their shares, and those of the lowest frequencies, depend on the mesh. The four-phonon rates are sampled at random, so the lifetime and share of a mode that is scattered mostly that way can be far off.", "It would be 70% higher without four-phonon scattering, the same with one isotope of each element, and 3% lower by relaxation times, which treat every collision as resisting the flow. Tunnelling between modes gives 31% of it, or 0.23 W/(m K), which is left out of the shares of the heat above. Our own correction for the longest sound waves, which phono3py's mesh samples poorly, gives 3% of the conductivity. In grains of 100 nm, whose walls scatter every phonon, it is 0.72 W/(m K), or 97% as much. Of the heat in those grains, tunnelling aside, half is carried below 77 cm⁻¹ and nine tenths below 192, and the lowest three branches carry 32%. With the bulk crystal's tunnelling, the conductivity within such a grain is 0.72 W/(m K) along a, 0.91 along b and 0.52 along c. Tunnelling isn't calculated again for the mean values without four-phonon scattering, with one isotope of each element and in grains, but is held at 0.23 W/(m K).", "By the fitted force constants, the lowest optical mode at Γ is 25 cm⁻¹, moving the atoms mostly along a, with 99% of its kinetic energy on In; and the lowest mode of the waves that double the cell, at q = (0, 0, 1/2), is 20 cm⁻¹, moving the atoms mostly along a, with 97% of its kinetic energy on In. Under 40 cm⁻¹ the fit can be off by tens of cm⁻¹, and can hide a weak instability.", "At 600 K its phonons are strongly damped. Heat then also shifts their frequencies, which is left out, and can change the value by a third or more.", "In its harmonic spectrum, by frozen waves, a mode at Γ or on the zone's boundary is too soft, beside the calculation's noise, to be sure of its frequency or that it's real.", "The remaining notes are on the crystal's structure and ground state.", "The crystal's strongest bonds, judged by their lengths, formed layers before its relaxation, and now form a three-dimensional network.", "Started from a learned potential's guess instead, DFT relaxes the crystal into another form, with space group P2_1/m and 23.85 Å³ per atom, which is 15 meV per atom lower, and which the energy above the hull doesn't count."]}, "run_times": {"this_property": ["Drawing of randomly displaced supercells: 1 s on 4 vCPUs (AMD EPYC).", "r²SCAN+rVV10 single point, 248 runs: from 10 s (18 atoms, 45 k-points) to 95 s (30 atoms, 84 k-points) on 16 vCPUs, summing to 2.5 h.", "phono3py and FourPhonon, phonon Boltzmann transport with three-phonon scattering and randomly sampled four-phonon processes, after a fit of force constants to given forces (6 atoms, 2,023 three-phonon q-points): 5.8 min on 16 vCPUs (AMD EPYC).", "Together these used 41 vCPU-hours."]}}